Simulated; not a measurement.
{"formula": "La2AgAu3Zn4", "space_group": "P-4m2", "property": "electric field gradients and quadrupole couplings", "method": {"name": "r²SCAN", "program": "dft", "known_error": "These runs use's own PAW data, which differ from the ground state's."}, "notes": ["The gradients are for atoms at rest. Vzz is the tensor's principal value of largest size. A coupling is the size of eQVzz/h, for the isotope's tabulated quadrupole moment Q (Stone, IAEA, INDC(NDS)-0833, 2021). A site's number counts its element's sites in the structure's order.", "Spin–orbit coupling is left out, which can move the gradients at and beside Au. In our tests it moved some heavy elements' by next to nothing, and Bi's in Bi₂Se₃ by over half.", "At La, Ag, Zn1, Zn2 and Zn3, a coarser mesh of k-points may change the gradient by up to a quarter, or by 0.04 × 10²¹ V/m² where it is small."], "caution": "Some of these results are doubtful; see the notes after them.", "values": {"sites": {"La": {"Vzz_1e21_V_per_m2": 5.37, "asymmetry": 0.14, "isotope": "139La", "quadrupole_coupling_size_MHz": 26.7, "highest_NQR_line_MHz": 5.72}, "Ag": {"Vzz_1e21_V_per_m2": -0.32, "asymmetry": 0.0}, "Au1": {"Vzz_1e21_V_per_m2": -7.67, "asymmetry": 0.0, "Vzz_axis": "along c", "isotope": "197Au", "quadrupole_coupling_size_MHz": 101, "highest_NQR_line_MHz": 50.7}, "Au2": {"Vzz_1e21_V_per_m2": -6.15, "asymmetry": 0.01, "Vzz_axis": "along c (towards a neighbouring Zn)", "isotope": "197Au", "quadrupole_coupling_size_MHz": 81.4, "highest_NQR_line_MHz": 40.7}, "Zn1": {"Vzz_1e21_V_per_m2": -2.24, "asymmetry": 0.0, "isotope": "67Zn", "quadrupole_coupling_size_MHz": 6.61, "highest_NQR_line_MHz": 1.98}, "Zn2": {"Vzz_1e21_V_per_m2": -2.22, "asymmetry": 0.0, "isotope": "67Zn", "quadrupole_coupling_size_MHz": 6.54, "highest_NQR_line_MHz": 1.96}, "Zn3": {"Vzz_1e21_V_per_m2": -2.72, "asymmetry": 0.87, "isotope": "67Zn", "quadrupole_coupling_size_MHz": 8.03, "highest_NQR_line_MHz": 2.17}}}, "structure": {"cell": {"a": 4.329, "c": 11.048}, "sites": [["La", "2g", 0, 0.5, 0.2553], ["Ag", "1a", 0, 0, 0], ["Au", "1b", 0.5, 0.5, 0], ["Au", "2g", 0, 0.5, 0.6356], ["Zn", "1c", 0.5, 0.5, 0.5], ["Zn", "1d", 0, 0, 0.5], ["Zn", "2g", 0, 0.5, 0.868]], "relaxed_in": "r²SCAN", "starting_structure": "a calculated one from the Alexandria database"}, "ground_state": {"method": "r²SCAN", "program": "dft", "energy_above_hull_meV_per_atom": 17, "magnetic_order": "none"}, "notes_on_the_results": {"notes": ["By Löwdin's projections in the DFT code, Au1's d orbitals hold 9.74 electrons, and dxy + dx²−y² − (dxz + dyz)/2 − dz² is +0.02, with z along the axis of Vzz; Au2's d orbitals hold 9.69 electrons, and dxy + dx²−y² − (dxz + dyz)/2 − dz² is −0.02, with z along the axis of Vzz. These counts move charge from anions to cations, so they compare only between sites with like neighbours, and to about 0.03 electron. A positive imbalance makes Vzz more positive, but uneven p orbitals, which aren't counted, often outweigh it.", "The gradient at Au1 and Au2 is less sure than the known error says. Those of linear gold(I) were 11 to 38% too small, and those of square-planar gold(III) up to 1.9 mm/s off, most of all where the measured one is near zero.", "Where the asymmetry is near 1, Vzz's sign and axis say little."]}, "run_times": {"this_property": ["r²SCAN single point with electric field gradients (10 atoms, 1,960 k-points): 1.9 min on 4 vCPUs (Intel Xeon).", "r²SCAN single point with electric field gradients on a coarser k-mesh as a check (10 atoms, 968 k-points): 48 s on 4 vCPUs (Intel Xeon).", "r²SCAN single point (10 atoms, 432 k-points): 49 s on 4 vCPUs (AMD EPYC).", "Together these used 14 vCPU-minutes."]}}